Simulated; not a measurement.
{"formula": "AuPS2", "space_group": "Pm", "property": "refractive index and optical absorption", "method": {"name": "r²SCAN+rVV10 by independent particles, moved to HSE06's gap, without excitons, local fields, phonons or spin–orbit coupling", "program": "dft", "known_error": "In our tests on 54 crystals with direct gaps over 1.2 eV, it missed the refractive index measured below the gap by 3% on average, while Abbe numbers were about a quarter too high, and absorption near the edge was often only half the measured."}, "notes": ["Local fields would lower the index and the absorption most for light polarised perpendicular to its layers. In our tests on four layered semiconductors, that index less the one within the layers was 0.2 to 0.6 too high, so a large birefringence may be half the real one, and a small one many times too small or of the wrong sign. If p, d or f levels of Au form a band edge, spin–orbit coupling mixes them, which can brighten a weak or forbidden transition, though not one that parity forbids, and can shrink the spread between polarisations.", "The onsets share the error of HSE06's gap. In our tests on 150 semiconductors to which it gave 1 to 4 eV, HSE06 missed the measured gap by 0.3 eV on average, and was up to about 1 eV too narrow in ionic ones.", "Coordinates of k are in the reciprocal axes of the conventional cell."], "caution": "Some of these results are doubtful; see the notes after them.", "values": {"refractive_index_at_long_wavelengths": 2.7, "electronic_permittivity": 7.31, "refractive_index_at_589_nm": 2.89, "refractive_index_at_589_nm_by_polarisation": {"at 4° from c": 2.84, "along b": 2.9, "nearly perpendicular to the bc plane": 2.93}, "birefringence_at_long_wavelengths": 0.135, "birefringence_at_589_nm": 0.092, "abbe_number": null, "onset_of_direct_absorption_at_1_per_μm_eV": 1.79, "onset_above_band_gap_eV": 0.35, "onset_of_direct_absorption_at_10_per_μm_eV": 2.84, "direct_absorption_at_589_nm_per_μm": 0.83, "efficiency_of_an_ideal_solar_cell_0.5_μm_thick_by_direct_absorption_percent": 16.7}, "structure": {"cell": {"a": 5.527, "b": 3.224, "c": 5.314, "beta": 112.23}, "sites": [["Au", "1a", 0, 0, 0], ["P", "1a", 0.3426, 0, 0.866], ["S", "1a", 0.6802, 0, 0.1903], ["S", "1b", 0.3376, 0.5, 0.5914]], "relaxed_in": "r²SCAN+rVV10", "starting_structure": "a calculated one from the Alexandria database"}, "ground_state": {"method": "r²SCAN+rVV10", "program": "dft", "energy_above_hull_meV_per_atom": 23, "magnetic_order": "none"}, "notes_on_the_results": {"notes": ["Every transition is moved up by 0.61 eV, which makes the least direct gap 1.62 eV, as in HSE06. The band gap in HSE06 is 1.44 eV, and without phonons nothing is absorbed between the two.", "The transition across r²SCAN+rVV10's least direct gap, at a point near k = (0.26, 0, −0.43), is weak: its Kane energy 2|p|²/m is 0.06 eV, as a mean over polarisations. No transition at that point up to 3.0 eV higher has a mean Kane energy of 1 eV.", "Some polarisation reaches 1 per μm at 1.67 eV, but from 2.26 to 2.49 eV none does, and only at 2.97 eV do they all. The first polarisation lies along b and the last at 32° from a, 90° apart. In between, the strongest absorption falls back to 0.41 per μm, at 2.46 eV.", "Up to 9 eV, the mean ε₂, smoothed, has 5 peaks, of which the lowest in energy and the most prominent are 0.58 at 1.9 eV, 7.3 at 3.9 eV, 10 at 5.3 eV and 9.6 at 6.7 eV.", "Light of 589 nm lies above the direct gap, so the index there is the real part of a complex one, which we haven't tested and which can change fast with the wavelength. The mean index rises by 0.2677 from 656 to 486 nm, for an Abbe number of 7.1, which doesn't count, since the crystal absorbs at or near those wavelengths.", "Sunlight (AM1.5G) offers 31.4 mA/cm² above the band gap of 1.44 eV, of which a film 500 nm thick on a mirror, with no reflection at its front, absorbs 16.2 by direct transitions. With only the radiative loss of a perfect absorber with that gap, a film's efficiency would be 16.7%.", "Spin–orbit coupling, which is left out, narrows the least direct gap by 0.05 eV, and may move the onsets by as much.", "A weaker band lies below the main absorption, and the onset at 1 per μm may be either's.", "The remaining notes are on the crystal's structure and ground state.", "At its size, the gap in r²SCAN+rVV10 is typically 20 to 40% too narrow, by our tests, and can be under half the real one."]}, "run_times": {"this_property": ["HSE06 single point with band energies (4 atoms, 180 k-points, bands at 9 k-points): 21 s on 16 vCPUs (AMD EPYC).", "r²SCAN+rVV10 single point with independent-particle optics, 2 runs (4 atoms, 378 k-points): 22 s (1 k-point for the optics, 7 empty bands) and 3.2 min (18 empty bands) on 4 vCPUs (AMD EPYC).", "Together these used 20 vCPU-minutes."]}}